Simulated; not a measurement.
{"formula": "MnNi4Zn5", "space_group": "P4/mmm", "property": "plasma frequency and Fermi velocity", "method": {"name": "r²SCAN", "program": "The DFT code and BoltzTraP2 26.3.1", "known_error": "In our tests on 28 metals, its plasma frequencies missed the measured ones by 13% in the median and were mostly too high, most of all in the magnets Fe and FeSn, at 1.7 and 2.6 times the measured."}, "notes": ["BoltzTraP2 interpolated the bands from 648 irreducible k-points. The sums over the Fermi surface are at 300 K, without spin–orbit coupling. The plasma frequency is Drude's, unscreened. All electrons are taken to have one mean free path λ, which isn't calculated. Correlations that make electrons heavier are left out.", "These are the figures of the magnetic order that is given, and can change much with that order.", "The remaining notes are on the crystal's structure and ground state.", "r²SCAN can give a metal moments that are too large, or that the real one lacks, and can choose the wrong order."], "caution": "The crystal's structure or ground state is in some doubt; see the notes after the results.", "structure": {"cell": {"a": 2.724, "c": 16.304}, "sites": [["Mn", "1a", 0, 0, 0], ["Ni", "2g", 0, 0, 0.2131], ["Ni", "2g", 0, 0, 0.4044], ["Zn", "1d", 0.5, 0.5, 0.5], ["Zn", "2h", 0.5, 0.5, 0.1168], ["Zn", "2h", 0.5, 0.5, 0.3086]], "relaxed_in": "r²SCAN", "starting_structure": "a calculated one from the Alexandria database"}, "values": {"plasma_frequency_eV": 4.79, "rms_fermi_velocity_1e5_m_per_s": 5.37, "resistivity_times_mean_free_path_1e-16_ohm_m2": 12.7, "lowest_plasma_frequency_eV": 4.47, "highest_plasma_frequency_eV": 5.37, "resistivity_times_mean_free_path_along_best_axis_1e-16_ohm_m2": 11.1, "resistivity_times_mean_free_path_along_worst_axis_1e-16_ohm_m2": 13.7}, "ground_state": {"method": "r²SCAN", "program": "dft", "energy_above_hull_meV_per_atom": 32, "magnetic_order": "antiferromagnetic", "kind_of_order_is_decided_in_this_method": false}, "notes_on_the_results": {"notes": ["The plasma frequency is 4.47 eV in the ab plane and 5.37 along c, with a root mean square of 4.79. On their own k-mesh, these sums have 0.37 states per eV and atom at the Fermi level.", "The resistivity times λ is 13.7 × 10⁻¹⁶ Ω m² in the ab plane and 11.1 along c, with a harmonic mean of 12.7.", "The remaining notes are on the crystal's structure and ground state.", "The crystal's relaxation moved far from the starting structure.", "The magnetic order is undecided, since the lowest states are too close to rank with confidence."]}, "run_times": {"this_property": ["r²SCAN single point with band energies, 8 runs (20 atoms, 338 k-points, spin-polarised): from 28 s (bands at 49 k-points) to 1.9 min (bands at 320 k-points) on 16 vCPUs (AMD EPYC), summing to 10 min.", "BoltzTraP2, band interpolation and Boltzmann transport, 4 runs (20 atoms): from 8 s (46 bands, 49 irreducible k-points) to 19 s (48 bands, 648 irreducible k-points) on 4 vCPUs (AMD EPYC), summing to 59 s.", "Together these used 2.8 vCPU-hours."]}}